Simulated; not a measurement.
{"formula": "HfVMn2", "space_group": "Fm-3m", "property": "relaxed structure and formation energy", "method": {"name": "r²SCAN", "program": "dft", "known_error": "On magnetic metals in our tests, it missed measured formation enthalpies by 0.08 eV per atom and volumes by 2% on average. Its competing phases and elements may have used any of our builds. Put on one zero, their energies agreed within 0.13 meV per atom in nine of ten, but about one magnetic run in fifty ended in another state."}, "notes": ["A learned potential took the relaxation's first steps, and DFT finished it. No distortion of lower symmetry was looked for, except any that an order of spins or orbitals brings, so the crystal may be unstable against one.", "The values with spin–orbit coupling rest on a further run, with no atom moved and the spins started along c. All the others leave it out.", "The hull is built from a list of measured and predicted phases of these elements, in the same method. Most of those were relaxed by a learned potential and then loosely by DFT, which in a few left the potential's cell as it was.", "In our tests the cohesive energies of 22 transition metals missed by 0.4 eV per atom on average, and a compound carries its elements' errors in proportion.", "The states at the Fermi level are averaged over about 0.1 eV.", "The formation energy is relative to hcp Hf, bcc V and antiferromagnetic δ-Mn (lower in r²SCAN than its usual form).", "Our list of phases has no other structure of this formula, so none was compared.", "r²SCAN can give a metal moments that are too large, or that the real one lacks, and can choose the wrong order.", "r²SCAN's large moments on Mn made several metals' volumes over 5% too large in our tests."], "structure": {"cell": {"a": 6.3}, "sites": [["Hf", "4a", 0, 0, 0], ["V", "4b", 0.5, 0.5, 0.5], ["Mn", "8c", 0.25, 0.25, 0.25]], "relaxed_in": "r²SCAN", "before_relaxation": {"source": "a calculated one from the Alexandria database", "space_group": "Fm-3m", "cell": {"a": 6.048}, "sites": [["Hf", "4a", 0, 0, 0], ["V", "4b", 0.5, 0.5, 0.5], ["Mn", "8c", 0.25, 0.25, 0.25]]}}, "values": {"formation_energy_eV_per_atom": -0.04, "energy_above_hull_meV_per_atom": 158, "cohesive_energy_eV_per_atom": 4.41, "band_gap_eV": 0.0, "states_at_fermi_level_per_eV_per_atom": 0.98, "unenhanced_sommerfeld_coefficient_mJ_per_K2_per_mol_of_atoms": 2.31, "density_g_per_cm3": 9.02, "volume_Å3_per_atom": 15.62, "magnetic_order": "ferrimagnetic", "kind_of_order_is_decided_in_this_method": true, "net_moment_μB_per_formula_unit": 2.73, "formation_energy_with_spin_orbit_eV_per_atom": -0.046, "band_gap_with_spin_orbit_eV": 0.0, "states_at_fermi_level_with_spin_orbit_per_eV_per_atom": 1.01, "dimensions_of_bonding": 3, "is_polar": false, "nearest_neighbours_Å": {"Hf–Mn": 2.73, "V–Mn": 2.73}, "neighbours": {"Hf": "8 Mn at 2.73 Å and 6 V at 3.15 Å", "V": "8 Mn at 2.73 Å and 6 Hf at 3.15 Å", "Mn": "4 V at 2.73 Å, 4 Hf at 2.73 Å and 6 Mn at 3.15 Å"}, "lowest_mixture_of_other_formulas": [{"formula": "HfMn2", "space_group": "P6_3/mmc", "share_of_atoms": 0.375, "formation_energy_eV_per_atom": -0.192, "structure_is_from": "the Materials Project"}, {"formula": "HfVMn", "space_group": "Imma", "share_of_atoms": 0.375, "formation_energy_eV_per_atom": -0.188, "structure_is_from": "OQMD"}, {"formula": "VMn", "space_group": "Pm-3m", "share_of_atoms": 0.25, "formation_energy_eV_per_atom": -0.224, "structure_is_from": "the Materials Project"}], "energy_above_that_mixture_meV_per_atom": 158}, "notes_on_the_results": {"notes": ["The relaxed crystal is itself among the listed phases, one built by analogy with a form of TiVMn₂."]}, "run_times": {"relaxation_and_ground_state": ["The learned potential PET-OMat, first guess at the structure, which DFT may not use (4 atoms): 7 s on 4 vCPUs (AMD EPYC).", "r²SCAN single point (4 atoms, 6×6×6 k-mesh, spin-polarised): 15 s on 4 vCPUs (Intel Xeon).", "r²SCAN relaxation (4 atoms, 9×9×9 k-mesh, spin-polarised, 9 steps): 18 s on 4 vCPUs (Intel Xeon).", "r²SCAN relaxation, 5 runs (spin-polarised): from 13 s (8 atoms, 338 k-points, 2 steps) to 20 s (8 atoms, 338 k-points, 8 steps) on 16 vCPUs (Intel Xeon), summing to 79 s.", "r²SCAN single point, 9 runs (spin-polarised, light settings): from 8 s (4 atoms, 9×9×9 k-mesh) to 39 s (8 atoms, 512 k-points) on 4 vCPUs (Intel Xeon), summing to 3.1 min.", "r²SCAN single point (8 atoms, 864 k-points, spin-polarised): 22 s on 16 vCPUs (Intel Xeon).", "r²SCAN single point with band energies (4 atoms, 15×15×15 k-mesh, bands at 132 k-points, spin-polarised): 30 s on 4 vCPUs (Intel Xeon).", "r²SCAN single point with density of states (4 atoms, 13×13×13 k-mesh, spin-polarised): 17 s on 4 vCPUs (Intel Xeon).", "r²SCAN+SOC single point with density of states (4 atoms, 13×13×13 k-mesh): 26 s on 16 vCPUs (Intel Xeon).", "Together these used 52 vCPU-minutes."]}}